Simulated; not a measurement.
{"formula": "SmCd2", "space_group": "P6/mmm", "property": "orbital make-up of the electronic states", "method": {"name": "r²SCAN, with Löwdin's projections of the states", "program": "our DFT code", "known_error": "In our tests on 61 crystals, our DFT code and VASP agreed within 0.05 eV on a centre and 1 point on a share nine times in ten, but another choice of orbitals often changes a share by 10 to 60% of itself, and typically moves a centre by 0.1 eV, or by 0.3 for an early metal's d and 0.7 for a metal's p."}, "notes": ["Our DFT code projects the states on free atoms' orbitals, made orthogonal by Löwdin's method, and our own script averages over energy, so counts and shares are approximate.", "A shell's centre is the mean energy of the middle 80% of its filled states, over all its element's atoms, and its marks are the means around their 10% and 90% points. Its count includes its share of the bonds, so a formally empty shell has one too.", "In our tests against measurement (in arXiv:1505.05245 and arXiv:2007.11150), r²SCAN put the d states of Zn and Cd 1.6 to 3.2 eV too high.", "Energies are from the Fermi level, and states are counted down to −17 eV. A shell may have gaps between its marks, so its centre is a mean and needn't be a level. Weight in a distant band can pull a mark far out, and the centre too.", "Densities of states are of both spins, and are converged to about 5%, except beside narrow peaks and in dips. Those at the Fermi level are averaged over about 0.1 eV, so beside a steep edge they take in its tail.", "The rest of the states lies in shells that aren't named, such as most elements' outer s, or in no orbital, as between the atoms. Most metals' empty p shells aren't projected on, so their neighbours' counts and shares take in part of that weight.", "The d shell of Sm is wide enough to take in part of the neighbours' states, so its weight in the filled states and at the Fermi level can be too high.", "The remaining notes are on the crystal's structure and ground state.", "A measured crystal that otherwise matches it is reported with a distortion to a lower symmetry, which the calculated one lacks.", "Sm is calculated as trivalent, with its 4f electrons held in the core, so their moment and levels are left out. Its PAW file is pslibrary's, regenerated with an added f projector that was set by agreement with VASP."], "caution": "The crystal's structure or ground state is in some doubt; see the notes after the results.", "structure": {"cell": {"a": 4.953, "c": 3.544}, "sites": [["Sm", "1a", 0, 0, 0], ["Cd", "2d", "1/3", "2/3", 0.5]], "relaxed_in": "r²SCAN", "starting_structure": "a measured one from the Crystallography Open Database"}, "values": {"filled_shells": {"Sm 5d": {"electrons_per_atom": 2.7, "centre_eV": -1.66, "lower_mark_eV": -5.0, "upper_mark_eV": -0.2}, "Cd 4d": {"electrons_per_atom": 9.9, "centre_eV": -8.99, "lower_mark_eV": -9.5, "upper_mark_eV": -8.5}}, "states_at_the_fermi_level_per_eV_per_atom": 0.71, "mean_states_per_eV_per_atom_in_ranges_from_the_fermi_level": {"−1.5 to 0 eV": 0.63, "−0.3 to 0 eV": 0.69, "0 to 0.3 eV": 0.75, "0 to 1.5 eV": 0.52}, "shares_at_the_fermi_level_percent": {"Sm 5d": 64, "Cd 4d": 1, "the rest": 35}, "states_at_the_fermi_level_per_eV_per_atom_of_its_element": {"Sm 5d": 1.35, "Cd 4d": 0.014}}, "ground_state": {"method": "r²SCAN", "program": "our DFT code", "energy_above_hull_meV_per_atom": 0, "magnetic_order_without_4f_moments": "ferromagnetic", "kind_of_order_is_decided_in_this_method": false}, "notes_on_the_results": {"notes": ["Within 1.5 eV of the Fermi level the density of states, per eV and atom and averaged over about 0.1 eV, is highest (0.79) at −1.05 eV. It stays above half of that from −1.38 to +0.97 eV. Within 1.5 eV of the Fermi level it is lowest (0.26) at +1.35 eV.", "The remaining notes are on the crystal's structure and ground state.", "The crystal's relaxation began in space group P-3m1 with 3 atoms in the primitive cell, and ended within 0.03 Å of the higher symmetry of space group P6/mmm.", "The magnetic order is undecided, since the lowest states are too close to rank with confidence. DFT often gives a metal weak moments, outside its 4f shells, that the real one lacks, so this one's may not be real."]}, "run_times": {"this_property": ["Our DFT code, r²SCAN single point with density of states (3 atoms, 640 k-points, 4,275-point k-mesh for the density of states, spin-polarised): 43 s on 4 vCPUs (AMD EPYC).", "Our DFT code, r²SCAN single point with density of states (3 atoms, 2,535 k-points, 4,275-point k-mesh for the density of states, spin-polarised): 35 s on 16 vCPUs (AMD EPYC).", "Together these used 12 vCPU-minutes."]}}